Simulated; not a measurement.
{"formula": "YScMn2Si2", "space_group": "P4mm", "property": "magnetic moments under pressure", "method": {"name": "r²SCAN, from cells of slightly less and more volume with the shape and atoms relaxed, at 0 K", "program": "dft", "known_error": "In our tests of r²SCAN on three strongly magnetic metals, the net moment's fall with pressure was within 12% of the measured one in two of them, but three times too small in YFe₂, and in 29 crystals whose d ln m/d ln V was 1 or more, another meta-GGA found no magnetic order in half, and typically differed by a factor of two in the rest."}, "notes": ["r²SCAN can give V, Cr or Mn moments that are too large, or that the real metal lacks, and may then make it far too soft. In one test, on ten metals in which a third or more of the atoms were of those elements and had at least 1 μB, three bulk moduli were 24 to 43% below the measured ones, and the rest within 18%.", "The remaining notes are on the crystal's structure and ground state.", "r²SCAN can give a metal moments that are too large, or that the real one lacks, and can choose the wrong order.", "r²SCAN's large moments on Mn made several metals' volumes over 5% too large in our tests."], "values": {"log_moment_slope_with_log_volume": 0.75, "hydrostatic_bulk_modulus_GPa": 88.6}, "structure": {"cell": {"a": 3.932, "c": 7.008}, "sites": [["Y", "1a", 0, 0, 0], ["Sc", "1b", 0.5, 0.5, 0.3105], ["Mn", "2c", 0.5, 0, 0.6439], ["Si", "1a", 0, 0, 0.4182], ["Si", "1b", 0.5, 0.5, 0.8716]], "relaxed_in": "r²SCAN", "starting_structure": "a calculated one from the Open Quantum Materials Database"}, "ground_state": {"method": "r²SCAN", "program": "dft", "energy_above_hull_meV_per_atom": 33, "magnetic_order": "antiferromagnetic"}, "notes_on_the_results": {"notes": ["With 2% less and more volume (steps of 0.02 in ln V), and the shape and atoms relaxed, in the same magnetic order, the pressure changes by +1.84 and −1.71 GPa, which is a bulk modulus of 88.6 GPa. Each 1% of volume changes a by 0.35% and c by 0.29%.", "The integral of the spin density's size, which is 1.41 μB per atom, changes by −1.55% when squeezed and by +1.47% when stretched, so d ln m/d ln V is 0.75."]}, "run_times": {"this_property": ["r²SCAN relaxation in a fixed cell, 5 runs (6 atoms, 810 k-points, spin-polarised): from 16 s (2 steps) to 33 s (4 steps) on 16 vCPUs (AMD EPYC), summing to 1.9 min."]}}